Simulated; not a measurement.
{"formula": "Li2LaAlH8", "space_group": "P-1", "property": "orbital make-up of the electronic states", "method": {"name": "r²SCAN, with Löwdin's projections of the states", "program": "our DFT code", "known_error": "In our tests on 61 crystals, our DFT code and VASP agreed within 0.05 eV on a centre and 1 point on a share nine times in ten, but another choice of orbitals often changes a share by 10 to 60% of itself, and typically moves a centre by 0.1 eV, or by 0.3 for an early metal's d and 0.7 for a metal's p."}, "notes": ["Our DFT code projects the states on free atoms' orbitals, made orthogonal by Löwdin's method, and our own script averages over energy, so counts and shares are approximate.", "A shell's centre is the mean energy of the middle 80% of its filled states, over all its element's atoms, and its marks are the means around their 10% and 90% points. Its count includes its share of the bonds, so a formally empty shell has one too.", "Energies are from the valence-band top, and states are counted down to −12 eV, or −17 for La 5d and Al 3p. A shell may have gaps between its marks, so its centre is a mean and needn't be a level. Weight in a distant band can pull a mark far out, and the centre too.", "The shares of the highest filled and the lowest empty state are means over any states that are degenerate with them. Those within 0.3 eV can differ, since a flatter band nearby can outweigh that state.", "The rest of the states lies in shells that aren't named, such as most elements' outer s, or in no orbital, as between the atoms. Most metals' empty p shells aren't projected on, so their neighbours' counts and shares take in part of that weight.", "The d shell of La is wide enough to take in part of the neighbours' states, so its weight in the filled states can be too high.", "The f shell of La is empty in the free atom, so its count is mixed in from other states, and its weight in the filled states depends much on the projection.", "r²SCAN puts the empty f levels of La too low, so their share of the lowest empty states can be too high.", "The remaining notes are on the crystal's structure and ground state.", "The gap in r²SCAN is typically 20 to 30% too narrow, by our tests."], "values": {"filled_shells": {"La 5d": {"electrons_per_atom": 1.9, "centre_eV": -2.69, "lower_mark_eV": -5.0, "upper_mark_eV": -1.0}, "La 4f": {"electrons_per_atom": 0.2, "centre_eV": -1.37, "lower_mark_eV": -3.2, "upper_mark_eV": -0.5}, "Al 3p": {"electrons_per_atom": 2.1, "centre_eV": -3.86, "lower_mark_eV": -5.3, "upper_mark_eV": -2.5}, "H 1s": {"electrons_per_atom": 1.2, "centre_eV": -2.79, "lower_mark_eV": -5.9, "upper_mark_eV": -0.9}}, "shares_within_0.3_eV_of_the_valence_band_top_percent": {"H 1s": 82, "La 4f": 8, "La 5d": 4, "Al 3p": 1, "the rest": 5}, "shares_within_0.3_eV_of_the_conduction_band_bottom_percent": {"La 5d": 79, "La 4f": 4, "H 1s": 2, "the rest": 14}, "shares_of_the_highest_filled_state_percent": {"H 1s": 85, "La 4f": 9, "the rest": 6}, "shares_of_the_lowest_empty_state_percent": {"La 5d": 83, "H 1s": 1, "the rest": 16}}, "structure": {"cell": {"a": 4.56, "b": 4.564, "c": 5.799, "alpha": 89.41, "beta": 73.91, "gamma": 86.96}, "sites": [["Li", "2i", 0.448, 0.5211, 0.2461], ["La", "1a", 0, 0, 0], ["Al", "1f", 0.5, 0, 0.5], ["H", "2i", 0.1923, 0.2289, 0.6185], ["H", "2i", 0.2169, 0.4859, 0.0404], ["H", "2i", 0.2808, 0.7263, 0.6357], ["H", "2i", 0.4239, 0.9573, 0.2155]], "relaxed_in": "r²SCAN", "starting_structure": "a calculated one from the Alexandria database"}, "ground_state": {"method": "r²SCAN", "program": "our DFT code", "energy_above_hull_meV_per_atom": 55, "magnetic_order": "none"}, "run_times": {"this_property": ["Our DFT code, r²SCAN single point with density of states (12 atoms, 180 k-points, 1,560-point k-mesh for the density of states): 22 s on 16 vCPUs (Intel Xeon)."]}}